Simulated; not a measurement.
{"formula": "Al4Sb3As", "space_group": "P-43m", "property": "point defect", "of": {"defect": "As on Al's site"}, "method": {"name": "r²SCAN+rVV10 supercell at one k-point, searched from several starting structures in PBEsol, corrected for its size, and set against HSE06's band edges, with the energies of the states that are stable or nearly so from a larger supercell of 96 atoms", "program": "VASP 6.6.1, with our DFT code for the band edges and the permittivity, and pydefect 0.10.1 for the correction", "known_error": "This sort of defect wasn't checked systematically, but donors' levels deeper than 0.1 eV were 0.4 eV from measured ones on average, and anion vacancies' 0.6 eV; formation energies were 0.5 eV off for Schottky and Frenkel pairs, nearly all in halides, and a like calculation of neutral oxygen vacancies was 0.8 eV off; those tests had no larger supercell."}, "notes": ["Charges from +2 to −4 were calculated, in a supercell of 48 atoms whose images lie 10.5 Å apart. There, at one mean-value k-point, away from Γ, VASP relaxed 26 defect structures with PBEsol, and then, with r²SCAN+rVV10, the best at each charge that the defect held. A relaxation stops, often at its first step in the second functional, once it is predicted to gain under 4 meV more in the first or 8 meV in the second, and that gain is counted. One that runs out of steps may have up to 50 meV left. The size correction (after Kumagai and Oba) uses a static permittivity of 11.3.", "The remaining notes are on the crystal's structure and ground state.", "Without spin–orbit coupling, a narrow gap in r²SCAN+rVV10 of a compound of Sb, Te, Hg or Tl can be too wide as well as too narrow.", "With spin–orbit coupling a gap in r²SCAN+rVV10 is usually too narrow, so it needn't be nearer the real one than the gap without."], "caution": "Some of these results are doubtful; see the notes after them.", "values": {"host_band_gap_eV": 1.42, "stable_charges": [2, 1, 0], "transition_levels": [{"charges": "+2/+1", "above_valence_band_eV": 0.16, "below_conduction_band_eV": 1.26}, {"charges": "+1/0", "above_valence_band_eV": 0.61, "below_conduction_band_eV": 0.8}], "formation_energy_with_fermi_level_at_valence_band_top_eV": {"+2": 1.29, "+1": 1.45, "0": 2.07, "-1": 3.81, "-2": 5.37}, "formation_energy_with_fermi_level_in_mid_gap_eV": 2.07, "growth_for_these_energies": {"favours_the_defect": "most", "chemical_potentials_from_elements_at_0_K_eV": {"As": -0.74, "Al": -0.47}, "in_equilibrium_with": ["the phases into which the crystal would decompose, in its place", "elemental Sb", "solid AlAs from the Materials Project"]}, "opposite_growth": {"chemical_potentials_from_elements_at_0_K_eV": {"As": -1.22, "Al": 0.0}, "in_equilibrium_with": ["the phases into which the crystal would decompose, in its place", "elemental Al", "solid AlSb from the Materials Project"], "adds_to_formation_energy_eV": 0.95}, "unpaired_electrons": {"+2": 0, "+1": 1, "0": 0}, "capture_of_a_carrier": {"charge_before": 1, "captures": "electron", "zero_phonon_line_eV": 0.8, "relaxation_energy_eV": 0.13, "mean_phonon_energy_meV": 26, "huang_rhys_factor": 5.0, "classical_barrier_to_nonradiative_capture_eV": 0.88, "emission_peak_if_radiative_eV": 0.67, "emission_width_at_300_K_eV": 0.2}}, "structure": {"cell": {"a": 6.035}, "sites": [["Al", "4e", 0.2402, 0.2402, 0.2402], ["Sb", "3c", 0, 0.5, 0.5], ["As", "1a", 0, 0, 0]], "relaxed_in": "r²SCAN+rVV10", "starting_structure": "an ordered model of a disordered alloy, made by putting other elements into a structure from the Materials Project or the Crystallography Open Database and relaxing it with the learned potential PET-OMat"}, "ground_state": {"method": "r²SCAN+rVV10", "program": "our DFT code", "energy_above_hull_meV_per_atom": 25, "magnetic_order": "none"}, "notes_on_the_results": {"notes": ["Aligned by the mean electrostatic potential, HSE06's valence-band top lies 0.21 eV below r²SCAN+rVV10's, and its conduction-band bottom 0.08 eV above r²SCAN+rVV10's, whose gap is 1.13 eV with the supercell's settings. These values leave out spin–orbit coupling, which narrows the ground state's gap by 0.18 eV. Unless it is said below, a deep level stays put while those edges move, so its depth changes by that edge's shift.", "With r²SCAN+rVV10, VASP also relaxed the states that are stable or nearly so in a larger supercell, of 96 atoms whose images lie 14.8 Å apart, and corrected them likewise. That changed their energies by +0.02 eV at +2, +0.01 eV at +1 and +0.04 eV at 0. The results include those changes, while the structures, the relaxation that follows a capture and any other state's energy are the first cell's. Counting from the valence-band top, the first cell alone gave (+2/+1) at 0.18 eV; (+1/0) at 0.58 eV.", "No negative state was found to be stable in the gap (though the crossing (0/−1) lies only 0.33 eV inside the conduction band).", "At a charge of +2, it has 1 As at 2.55 Å and 3 Sb at 2.68 Å, where Al had 1 As at 2.51 Å and 3 Sb at 2.65 Å. At a charge of +1, with one unpaired electron and 42% of the atoms' spin on two As, it has 1 As at 2.67 Å and 3 Sb at 2.70 Å, where Al had 1 As at 2.51 Å and 3 Sb at 2.65 Å. At a charge of 0, it has 3 Sb at 2.72 Å and 1 As at 2.75 Å, where Al had 1 As at 2.51 Å and 3 Sb at 2.65 Å.", "At a charge of −2 it or the atoms near it can rearrange, but the best such structure that was found misses being stable by 0.46 eV where it comes nearest: it has 1 As at 2.69 Å, 3 Sb at 2.73 to 3.34 Å and 1 Al at 2.85 Å, where Al had 1 As at 2.51 Å and 3 Sb at 2.65 Å, and lies 1.0 Å off the site.", "These energies put the crystal 25 meV per atom above its competing phases of other formulas, which is within the functional's error, so it is taken as level with them, which narrows the chemical potentials' range or fixes them.", "At a charge of +1 the defect can capture an electron from the conduction-band bottom, which frees 0.80 eV. The atoms then move, by 2.1 amu^½ Å in mass-weighted distance, and give 0.13 eV to phonons, so the emission peaks at 0.67 eV. Of that relaxation, 0.02 eV is the correction for the cell's size, mostly for the ions' polarisation beyond it. The motion and its forces are only those within the cell. By the forces that set off that motion, the phonons' mean energy is 26 meV, and so the Huang–Rhys factor is 5.0. That makes the band 0.14 eV wide at half its height in the cold, and 0.20 eV at 300 K. The two states' parabolas cross 0.88 eV up, which is the classical barrier to capture without light. Any error in HSE06's gap passes into these energies. Stiff modes rule the phonons' mean energy, so the Huang–Rhys factor is a lower bound. In our tests in GaN, this method's emission peaks were 0.15 to 0.9 eV too low.", "That near the valence-band top, and at so high a charge, (+2/+1) may not lie in the gap at all, given the error of the correction for the cell's size.", "With the Fermi level at the valence-band top, the formation energy is 7.36 eV at a charge of −3 and 9.38 eV at −4. By these runs those charges are never stable, and in a larger cell the defect may not keep them.", "At a charge of −1, where it isn't stable, the last carriers may be the band's own, which only so small a cell holds near the defect. The level (+2/+1) lies inside r²SCAN's own valence band, and would leave the gap if it moved with that edge to HSE06's. Only the nearest neighbours are listed, so longer bonds may be left out."]}, "run_times": {"this_property": ["Our DFT code, r²SCAN single point, 2 runs (8 atoms): 6 s (54 k-points) and 7 s (256 k-points) on 4 vCPUs (AMD EPYC).", "Our DFT code, r²SCAN single point with band energies, 3 runs (8 atoms): from 5 s (54 k-points, bands at 4 k-points) to 6 s (5×5×5 k-mesh, bands at 4 k-points) on 4 vCPUs (AMD EPYC), summing to 17 s.", "Our DFT code, HSE06 single point with band energies (8 atoms, 5×5×5 k-mesh, bands at 1 k-point): 32 s on 16 vCPUs (AMD EPYC).", "Our DFT code, r²SCAN DFPT Γ-point phonons, permittivity and Born charges with their ground state (8 atoms, 5×5×5 k-mesh, 5×5×5 k-mesh for the density and further k-points of its own for the field's response): 25 s on 16 vCPUs (AMD EPYC).", "pydefect, finite-size charge corrections, 29 runs: 2 to 3 s each on 4 vCPUs, summing to 60 s.", "Its runs, timed or not, include those on the perfect crystal, and any on an element, but not those behind its hull of competing phases."]}}